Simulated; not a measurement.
{"material": "amorphous SiO₂/largely crystalline HfO₂ with an oxide layer of 50% Ba and 50% Sc", "family": "dipole layers between amorphous silica and largely crystalline hafnia", "design": {"dopant": "Sc", "codopant": "Ba", "share": 50}, "added_cations_1e14_per_cm2": {"Ba": 3.63, "Sc": 3.63}, "method": "Learned potentials made this structure. NEP89 quenched the two films, and PET-MAD relaxed them, and then, with every mass set to 25 u, melted the middle of the stack at 5000 K, held it at 3200 K for 4.5 ps, cooled it to 1400 K in 9 ps and then to 100 K, and relaxed it. r²SCAN at 500 eV (PAW, Γ point, dipole correction) then relaxed it for up to 12 steps, towards 0.12 eV/Å. Atoms tagged 0 stayed where the potentials put them, and those tagged 2 moved as one body. The undoped stacks' and crystalline oxides' values were calculated beforehand in the DFT code, with the same PAW files. A threshold shift is the vacuum step of a blank, which is the same stack with a layer of HfO₂, less this stack's.", "check_against_measurements": "This method missed its check: for six elements, differences between mean shifts were 0.32 V off, where 0.25 was allowed and predicting no change gives 0.44. That supports a large change's direction, and not its size. The other quantities are unchecked. No measured shift was compared for Ba. Measured with Sc alone, in other stacks: −0.05 V for a whole film of its oxide, with fixed charge taken out (Adachi et al., ECS Transactions 11(4), 157, 2007).", "limits": "There is no silicon channel, gate metal or fixed charge, and the layer was put at the interface by hand. The potentials have no explicit long-range electrostatics. PET-MAD's energies favour large dipoles more than r²SCAN's do, so it probably exaggerates differences between layers. The slab's free faces can set its gap. The melt's height is fixed by an assumed volume for each oxide, which the added thickness mostly repeats.", "note": "This is one small glass. Its step scatters from glass to glass by 0.6 to 1.2 V, depending on the layer, so only the mean of many is a prediction. A state's shares are as the DFT code divides it among the atoms, and another division would give other shares.", "zero_of_the_shifts": "The blank only adds HfO₂ to HfO₂, which should shift nothing, yet its vacuum step lies 0.26 ± 0.05 V from that of the stack with no layer, for an unknown cause. So the zero of these shifts is unsure by about that much, and those from the blank were mostly more negative than the measured ones.", "threshold_shift_of_all_cells_V": {"mean": -0.88, "standard_error": 0.081, "cells": 128, "mean_from_the_stack_with_no_layer": -0.615}, "r2SCAN": {"vacuum_step_hafnia_less_silica_eV": -2.296, "slab_gap_eV": 3.453, "highest_filled_state_shares": {"Si": 0.05, "O": 0.94, "Hf": 0.0, "Ba": 0.01, "Sc": 0.0}, "lowest_empty_state_shares": {"Si": 0.0, "O": 0.39, "Hf": 0.6, "Ba": 0.0, "Sc": 0.0}, "threshold_shift_V": 0.695, "largest_force_left_eV_per_angstrom": 0.065, "dopants": {"Ba": {"effective_coordination_number": 5.49, "oxygen_bond_angstrom": 2.77, "share_of_its_oxygens_on_Si": 0.61, "share_of_its_oxygens_on_Hf": 0.39}, "Sc": {"effective_coordination_number": 4.4, "oxygen_bond_angstrom": 2.034, "share_of_its_oxygens_on_Si": 0.35, "share_of_its_oxygens_on_Hf": 0.59}}, "Si_O_Si_bridges": 42, "oxygens_on_one_Si": 12, "O_O_bonds": 0}, "structure_from_the_learned_potentials": {"cell_angstrom": [10.5, 10.5, 29.0], "elements": "Si Si Si Si O Si O O O O O O O O Si O Si O O O O Si Si O Si O Si Si O Si O Si O O Si O O Si Si O Si O O O Si O Si O O O O O O O O Si O O O Si O O O O O O Si O O O Si O O O O Hf Hf Hf O O Hf O Hf O Hf O O Hf O O Hf Hf O O Hf Hf O O Hf Hf O O O O Hf O O Hf O Hf O O Hf O O O O O O O Hf O O O O Hf Hf O O O O O Hf Hf O O O O O O O O Hf Hf O Ba O O Ba Sc O O Sc Ba O Sc O O O Sc Ba O", "tags": "101101010100101010011001100100000010100100011100110111110010110101011110122222222111122111122121111111221112212121212212111211212211122212122222111111111111111111", "positions_angstrom": [[7.129, 9.331, 15.059], [0.029, 0.477, 6.149], [2.691, 8.116, 11.517], [1.315, 1.028, 9.778], [0.359, 4.674, 5.51], [9.282, 2.598, 11.003], [9.82, 3.483, 7.532], [9.316, 1.655, 14.488], [0.684, 6.24, 7.72], [6.914, 2.66, 13.905], [0.181, 1.954, 5.498], [3.672, 9.9, 7.802], [9.893, 7.618, 9.82], [10.15, 7.222, 5.521], [4.635, 3.881, 9.47], [7.643, 7.976, 5.599], [10.249, 6.257, 9.048], [6.54, 6.491, 7.397], [8.519, 3.264, 5.229], [1.144, 7.784, 11.68], [9.166, 8.697, 12.027], [5.299, 6.483, 8.409], [2.772, 0.63, 7.2], [4.356, 4.602, 12.916], [7.963, 1.474, 13.562], [7.267, 3.893, 7.452], [9.726, 9.904, 8.67], [3.291, 5.075, 11.82], [4.418, 3.445, 7.901], [9.18, 8.419, 6.026], [9.658, 9.838, 5.35], [4.358, 3.107, 6.33], [4.987, 6.878, 5.318], [2.139, 1.494, 8.428], [0.299, 5.087, 11.771], [1.559, 10.446, 6.358], [8.108, 8.016, 14.753], [0.732, 6.16, 6.09], [6.57, 6.749, 5.809], [5.16, 7.983, 8.981], [3.713, 6.039, 5.981], [9.44, 8.628, 7.645], [3.912, 6.239, 7.585], [5.237, 2.667, 10.305], [4.185, 9.243, 9.233], [3.528, 6.696, 11.665], [8.556, 4.02, 8.407], [9.779, 0.637, 7.594], [4.916, 10.195, 10.314], [7.288, 7.509, 10.642], [2.232, 6.563, 5.588], [0.065, 1.951, 10.274], [5.495, 5.28, 9.466], [5.61, 8.889, 15.084], [8.385, 3.223, 9.81], [8.589, 8.341, 10.515], [7.074, 5.351, 5.159], [8.817, 5.601, 8.73], [9.852, 3.777, 12.024], [9.993, 3.36, 5.921], [0.474, 5.344, 10.198], [2.313, 1.016, 11.037], [3.708, 4.437, 5.633], [0.641, 10.075, 9.45], [3.584, 1.677, 6.242], [1.762, 4.861, 12.432], [7.146, 3.866, 5.827], [3.304, 4.333, 10.366], [2.886, 8.624, 10.001], [8.527, 9.805, 9.743], [10.369, 7.835, 12.65], [5.812, 2.971, 5.597], [2.511, 5.653, 17.893], [0.768, 6.627, 23.789], [7.771, 6.627, 23.781], [4.271, 0.008, 22.311], [6.02, 2.672, 23.412], [7.77, 0.01, 22.313], [6.02, 4.143, 22.019], [9.523, 6.672, 21.826], [9.52, 2.672, 23.418], [9.455, 5.233, 18.274], [4.298, 9.573, 18.651], [7.789, 0.184, 20.132], [0.945, 9.548, 18.338], [6.022, 6.671, 21.826], [9.521, 4.143, 22.027], [4.269, 4.408, 17.891], [6.073, 5.611, 18.036], [4.25, 5.57, 20.03], [7.683, 9.444, 18.386], [7.771, 5.258, 22.308], [7.766, 3.82, 23.839], [7.69, 5.497, 20.177], [0.771, 5.26, 22.314], [7.563, 4.255, 18.455], [0.52, 2.811, 19.611], [7.818, 7.97, 19.836], [0.935, 4.243, 18.255], [2.563, 6.87, 19.636], [4.411, 4.012, 15.997], [2.794, 3.202, 18.581], [2.517, 1.423, 21.829], [2.519, 9.396, 22.028], [9.571, 1.512, 19.824], [0.743, 0.235, 20.174], [2.583, 0.274, 18.282], [0.768, 0.01, 22.314], [6.022, 1.42, 21.828], [5.996, 6.891, 19.684], [2.517, 6.674, 21.83], [0.867, 5.515, 20.082], [4.27, 5.259, 22.31], [5.641, 3.176, 18.764], [4.272, 6.625, 23.784], [8.034, 3.148, 16.863], [9.52, 9.394, 22.022], [4.271, 3.818, 23.837], [4.318, 0.528, 20.174], [6.021, 9.392, 22.022], [6.156, 1.553, 19.742], [7.95, 2.719, 19.731], [2.738, 8.296, 18.019], [0.77, 1.378, 23.789], [0.214, 6.508, 15.87], [9.541, 6.81, 19.616], [2.52, 2.672, 23.414], [9.596, 0.439, 18.131], [7.769, 9.069, 23.839], [0.767, 9.07, 23.84], [0.781, 8.0, 19.692], [5.948, 8.342, 18.178], [9.83, 8.214, 15.831], [2.519, 7.922, 23.415], [4.271, 9.067, 23.838], [0.771, 3.82, 23.842], [8.465, 1.6, 11.984], [7.771, 1.377, 23.788], [4.254, 8.155, 20.072], [4.27, 1.376, 23.783], [2.52, 4.145, 22.025], [9.52, 1.423, 21.832], [6.021, 7.921, 23.412], [9.519, 7.921, 23.412], [0.774, 9.549, 16.344], [9.236, 4.629, 14.909], [3.2, 9.06, 12.707], [6.004, 0.304, 18.222], [1.669, 0.479, 13.59], [2.366, 1.63, 19.736], [0.346, 8.532, 14.01], [0.267, 3.118, 16.735], [4.282, 1.301, 11.318], [2.741, 7.325, 15.53], [9.43, 8.219, 17.93], [9.327, 1.718, 16.489], [4.044, 1.674, 13.296], [10.006, 6.209, 12.698], [7.968, 9.952, 16.354], [4.958, 3.185, 14.162], [5.81, 8.274, 12.395], [7.338, 10.47, 13.825]]}, "structure_after_r2SCAN": {"cell_angstrom": [10.5, 10.5, 29.0], "elements": "Si Si Si Si O Si O O O O O O O O Si O Si O O O O Si Si O Si O Si Si O Si O Si O O Si O O Si Si O Si O O O Si O Si O O O O O O O O Si O O O Si O O O O O O Si O O O Si O O O O Hf Hf Hf O O Hf O Hf O Hf O O Hf O O Hf Hf O O Hf Hf O O Hf Hf O O O O Hf O O Hf O Hf O O Hf O O O O O O O Hf O O O O Hf Hf O O O O O Hf Hf O O O O O O O O Hf Hf O Ba O O Ba Sc O O Sc Ba O Sc O O O Sc Ba O", "tags": "101101010100101010011001100100000010100100011100110111110010110101011110122222222111122111122121111111221112212121212212111211212211122212122222111111111111111111", "positions_angstrom": [[7.626, 9.2, 15.065], [0.029, 0.477, 6.149], [2.89, 7.863, 11.484], [1.351, 0.99, 9.783], [0.359, 4.674, 5.51], [9.374, 2.577, 10.944], [9.82, 3.483, 7.532], [9.782, 1.568, 14.337], [0.684, 6.24, 7.72], [7.33, 2.566, 13.903], [0.181, 1.954, 5.498], [3.672, 9.9, 7.802], [9.9, 7.567, 9.83], [10.15, 7.222, 5.521], [4.836, 3.816, 9.423], [7.643, 7.976, 5.599], [10.263, 6.223, 9.042], [6.54, 6.491, 7.397], [8.519, 3.264, 5.229], [1.319, 7.604, 11.568], [9.386, 8.724, 11.986], [5.299, 6.483, 8.409], [2.772, 0.63, 7.2], [4.401, 4.418, 12.991], [8.367, 1.38, 13.518], [7.267, 3.893, 7.452], [9.726, 9.904, 8.67], [3.405, 4.849, 11.813], [4.418, 3.445, 7.901], [9.18, 8.419, 6.026], [9.658, 9.838, 5.35], [4.358, 3.107, 6.33], [4.987, 6.878, 5.318], [2.139, 1.494, 8.428], [0.396, 5.027, 11.706], [1.559, 10.446, 6.358], [8.499, 7.827, 14.758], [0.732, 6.16, 6.09], [6.57, 6.749, 5.809], [5.238, 8.009, 8.946], [3.713, 6.039, 5.981], [9.44, 8.628, 7.645], [3.912, 6.239, 7.585], [5.63, 2.639, 10.124], [4.252, 9.259, 9.201], [3.646, 6.413, 11.447], [8.556, 4.02, 8.407], [9.779, 0.637, 7.594], [4.954, 10.322, 10.194], [7.305, 7.605, 10.847], [2.232, 6.563, 5.588], [0.159, 2.005, 10.182], [5.492, 5.3, 9.482], [6.071, 8.934, 15.204], [8.427, 3.22, 9.809], [8.645, 8.332, 10.559], [7.074, 5.351, 5.159], [8.817, 5.601, 8.73], [9.916, 3.745, 11.989], [9.993, 3.36, 5.921], [0.534, 5.275, 10.133], [2.355, 0.942, 11.04], [3.708, 4.437, 5.633], [0.65, 10.051, 9.452], [3.584, 1.677, 6.242], [1.848, 4.707, 12.363], [7.146, 3.866, 5.827], [3.508, 3.904, 10.469], [3.045, 8.603, 10.067], [8.542, 9.78, 9.755], [10.555, 7.779, 12.535], [5.812, 2.971, 5.597], [3.15, 5.37, 17.733], [1.462, 6.357, 23.624], [8.465, 6.357, 23.617], [4.965, -0.262, 22.147], [6.714, 2.403, 23.247], [8.464, -0.26, 22.148], [6.714, 3.873, 21.855], [10.216, 6.402, 21.662], [10.213, 2.402, 23.254], [10.129, 4.949, 18.139], [4.992, 9.291, 18.414], [8.488, -0.081, 19.993], [1.635, 9.269, 18.152], [6.716, 6.401, 21.662], [10.215, 3.874, 21.863], [4.917, 4.141, 17.77], [6.742, 5.345, 17.883], [4.924, 5.303, 19.871], [8.387, 9.187, 18.292], [8.465, 4.988, 22.144], [8.46, 3.55, 23.675], [8.371, 5.229, 20.027], [1.465, 4.99, 22.15], [8.219, 3.982, 18.334], [1.224, 2.539, 19.5], [8.502, 7.702, 19.735], [1.592, 3.94, 18.116], [3.232, 6.6, 19.458], [4.99, 3.701, 15.889], [3.466, 2.916, 18.43], [3.211, 1.154, 21.665], [3.213, 9.126, 21.863], [10.281, 1.24, 19.662], [1.445, -0.048, 20.008], [3.262, 0.005, 18.074], [1.462, -0.26, 22.15], [6.716, 1.15, 21.664], [6.678, 6.63, 19.522], [3.21, 6.405, 21.666], [1.548, 5.246, 19.934], [4.964, 4.989, 22.146], [6.301, 2.925, 18.669], [4.966, 6.355, 23.62], [8.631, 2.902, 16.728], [10.213, 9.125, 21.858], [4.965, 3.548, 23.673], [5.001, 0.228, 19.988], [6.715, 9.123, 21.858], [6.835, 1.279, 19.581], [8.644, 2.427, 19.556], [3.402, 8.014, 17.837], [1.464, 1.108, 23.625], [0.668, 6.29, 15.619], [10.218, 6.534, 19.461], [3.214, 2.402, 23.25], [10.298, 0.171, 17.979], [8.463, 8.799, 23.675], [1.461, 8.8, 23.676], [1.454, 7.724, 19.513], [6.68, 8.073, 18.036], [10.323, 8.001, 15.693], [3.213, 7.653, 23.251], [4.965, 8.797, 23.674], [1.464, 3.55, 23.677], [8.66, 1.486, 11.904], [8.464, 1.108, 23.624], [4.933, 7.888, 19.86], [4.963, 1.106, 23.619], [3.214, 3.875, 21.861], [10.214, 1.154, 21.668], [6.715, 7.651, 23.247], [10.213, 7.652, 23.248], [1.412, 9.223, 16.173], [9.482, 4.481, 14.752], [3.413, 8.642, 12.799], [6.71, 0.048, 18.066], [2.07, 0.258, 13.616], [3.067, 1.331, 19.566], [0.61, 8.483, 13.863], [0.891, 2.788, 16.649], [4.327, 1.502, 11.067], [3.185, 7.017, 15.273], [10.066, 7.949, 17.803], [9.902, 1.471, 16.343], [4.492, 1.457, 13.059], [10.128, 6.17, 12.626], [8.627, 9.796, 16.262], [5.344, 2.98, 14.023], [5.974, 8.998, 12.347], [7.792, 10.378, 13.856]]}, "run_times": ["melt and quench of 2 cells with the learned potential PET-MAD, 64 runs (162 atoms): 1,989 to 7,762 s each on 4 vCPUs (AMD EPYC, Intel Xeon).", "r²SCAN relaxation, 128 runs (162 atoms): 109 to 644 s each on 16 vCPUs (AMD EPYC, Intel Xeon).", "HSE06 single point, 4 runs (162 atoms): 524 to 730 s each on 16 vCPUs (AMD EPYC)."]}